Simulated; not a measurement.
{"series": "The resistivity of foreign atoms between the sites of PdAl", "what_changes": "the foreign element", "about": "These values are gathered from the members' own records, and the series may have further members that aren't given here. A pair of members is compared in the methods that have both. The methods disagree on it if two put it in opposite orders, each by more than any stated margin, and it's otherwise too close to tell if one is within that margin. Signs are counted likewise. A percentage is null where the mean size is within the margin. Agreement between methods doesn't show that they're right.", "quantities": [{"quantity": "the added resistivity in the dilute limit, in µΩ·cm per at.%, as a mean over directions", "methods_and_checks": ["The cold residual resistivity of a lone relaxed defect, by plane-wave PAW DFT, with no spin–orbit coupling. This method passed its lab check on elemental metals. The main method differed from the measured residual resistivities of 67 solutes and vacancies, in 12 elemental metals, by 30% on average, where our limit for passing is 35%. The 6 vacancies were off by a factor of 1.6 on average (5 too high), and the 12 solutes in cobalt by a factor of 1.6 on average (11 too low). The worst was a magnetic solute, too low by a factor of 4.9 in r²SCAN, but within a quarter in three other functionals. The main method differed from 6 less certain values, among them Ru's only two, by a factor of 2.3 on average. We found no measurement for Rh, Ir or a compound."], "members": [{"member": "C", "r²SCAN": 36.3, "PBEsol": 37.8, "RPBE": 33.4, "LAK": 33.1}, {"member": "N", "r²SCAN": 59.4, "PBEsol": 64.0, "RPBE": 54.4, "LAK": 53.2}, {"member": "O", "r²SCAN": 48.0, "PBEsol": 48.9, "RPBE": 43.6, "LAK": 44.8}, {"member": "Cl", "note": "A host atom has moved 0.91 Å from its site, so the name says only how the defect began, and the method is less reliable for it. Its r²SCAN energy of formation is about 0.3 eV lower than in the small cell, and so may not have converged.", "r²SCAN": 61.5, "PBEsol": 64.7, "RPBE": 56.9, "LAK": 56.5}], "agreement": {"margin": 0.1, "all methods": {"on_each_member's_sign": {"agree": 4, "disagree": 0}, "on_each_pair's_order": {"agree": 6, "disagree": 0}}, "PBEsol against r²SCAN": {"on_each_member's_sign": {"agree": 4, "disagree": 0}, "on_each_pair's_order": {"agree": 6, "disagree": 0}, "mean_difference": 2.55, "mean_absolute_difference_as_percent_of_the_mean_size": 5.0, "mean_absolute_difference_in_changes_between_members_as_percent_of_their_mean_size": 14.7}, "RPBE against r²SCAN": {"on_each_member's_sign": {"agree": 4, "disagree": 0}, "on_each_pair's_order": {"agree": 6, "disagree": 0}, "mean_difference": -4.22, "mean_absolute_difference_as_percent_of_the_mean_size": 8.2, "mean_absolute_difference_in_changes_between_members_as_percent_of_their_mean_size": 7.5}, "LAK against r²SCAN": {"on_each_member's_sign": {"agree": 4, "disagree": 0}, "on_each_pair's_order": {"agree": 6, "disagree": 0}, "mean_difference": -4.4, "mean_absolute_difference_as_percent_of_the_mean_size": 8.6, "mean_absolute_difference_in_changes_between_members_as_percent_of_their_mean_size": 12.4}}}]}